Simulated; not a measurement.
{"formula": "C20H20AgF6N4Sb", "space_group": "I-4", "property": "spin–orbit splittings at the band edges", "method": {"name": "r²SCAN with spin–orbit coupling", "program": "dft", "known_error": "In our tests on 11 semiconductors with no atom heavier than tellurium, r²SCAN's split-off energies were typically 5% under the measured ones (in Carrier and Wei, arXiv:cond-mat/0403409), while its gaps are usually too narrow, and its spin splittings have had only one test against measurement (Sakano et al., arXiv:1205.3005)."}, "notes": ["The bands, and so the gap, were made self-consistent with spin–orbit coupling, with no atom moved.", "Coordinates of k are in the reciprocal axes of the conventional cell.", "The remaining notes are on the crystal's structure and ground state.", "r²SCAN+rVV10 puts Cu's and Ag's filled d levels too high, so such a compound's gap is typically 0.6 to 1.1 eV too narrow, and can close."], "caution": "Some of these results are doubtful; see the notes after them.", "values": {"r²SCAN_gap_without_the_coupling_eV": 2.89, "r²SCAN_gap_with_the_coupling_eV": 2.86, "valence_top_at": "near k = (0.75, 0, 0.25)", "conduction_bottom_at": "Γ", "valence_spin_splitting_meV": 3, "conduction_spin_splitting_meV": 0, "conduction_spin_splitting_coefficient_α_eV_Å": "under 0.05"}, "structure": {"cell": {"a": 13.199, "c": 6.405}, "sites": [["Ag", "2a", 0, 0, 0], ["Sb", "2c", 0, 0.5, 0.25], ["C", "8g", 0.062, 0.218, 0.8234], ["C", "8g", 0.0911, 0.8544, 0.3517], ["C", "8g", 0.1, 0.2914, 0.6898], ["C", "8g", 0.1641, 0.2616, 0.5286], ["C", "8g", 0.1596, 0.8121, 0.4909], ["N", "8g", 0.0833, 0.1191, 0.8028], ["H", "8g", 0.0124, 0.2385, 0.952], ["H", "8g", 0.0109, 0.8376, 0.3629], ["H", "8g", 0.0789, 0.3699, 0.712], ["H", "8g", 0.1326, 0.7616, 0.6116], ["H", "8g", 0.1942, 0.317, 0.4198], ["F", "4f", 0, 0.5, 0.5452], ["F", "8g", 0.0212, 0.6421, 0.247]], "relaxed_in": "r²SCAN+rVV10", "starting_structure": "a measured one from the Crystallography Open Database"}, "ground_state": {"method": "r²SCAN+rVV10", "program": "dft", "energy_above_hull_meV_per_atom": 238, "magnetic_order": "none"}, "notes_on_the_results": {"notes": ["Without the coupling, the valence edge at the zone-boundary point k = (0.5, 0.5, 0) has three levels within 298 meV. With it, the second pair of levels there lies 274 meV lower than the first, and the third 354 meV lower. The closest fit to one threefold level has a split-off energy of 143 meV, with the reverse of the coupling's sign in p orbitals. That doesn't count as a value, since unrelated levels can fit an energy so far under their spread by chance.", "Without the coupling, the conduction edge isn't a threefold level that lies clear of the other bands, so it gets no split-off energy.", "Spins at the valence edge: the band's two branches lie 2.5 meV apart. The edge is a valley away from the k-points at which time reversal makes them meet, so it has no linear coefficient.", "Spins at the conduction edge: the band's two branches lie within 1 meV of each other. Near Γ they have no splitting that is linear in k, or one with a coefficient under 0.05 eV Å. The fit gives about 0.010, which is too small to be resolved here."]}, "run_times": {"this_property": ["r²SCAN single point (52 atoms, 24 k-points): 40 s on 4 vCPUs (Intel Xeon).", "r²SCAN single point (52 atoms, 81 k-points): 13 s on 16 vCPUs (AMD EPYC).", "r²SCAN single point with band energies, 2 runs (52 atoms, 24 k-points): 16 s (bands at 29 k-points) and 18 s (bands at 38 k-points) on 16 vCPUs (AMD EPYC).", "r²SCAN+SOC single point with band energies (52 atoms, 24 k-points, with a search for the band edges over many further k-points): 63 s on 16 vCPUs (AMD EPYC).", "Together these used 32 vCPU-minutes."]}}